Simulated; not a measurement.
{"material": "P2₁/c La₂SiO₅(010) on Fm-3m Rh(111)", "what": "A dielectric film's permittivity, and the inverse capacitance of its ideal interface, calculated in r²SCAN+rVV10", "check_against_measurements": "The interface capacitance from this method failed its check against measurements, so it is only an ideal, abrupt interface's and shouldn't be taken for a real device's. On six measured capacitors it did worse than guessing, being about 60 m²/F too low for two of amorphous Al₂O₃, for which sapphire stood in, and from 7 too low to 9 too high for the others. The permittivities were far better than guessing, but also missed the bars that were set beforehand: the static one through a few crystals with soft modes, and the electronic one narrowly.", "cell": {"method": "Both lattices are from r²SCAN+rVV10 in VASP, and the electrode is strained to fit the film. This is the pair's smallest fit, whose faces needn't be those that would grow. The learned potential PET-MAD, with D3's dispersion, relaxed 32 placings and chose the endings and how the two lie. r²SCAN+rVV10 in our DFT code then relaxed the stack to 0.01 eV/Å, within any symmetry that it nearly had, and with the electrode's last 3 Å held where that potential left it. The DFT runs have no spin. It wasn't searched for unstable modes, and nothing tests whether the two would react.", "film": {"bulk_lattice_lengths_A": [9.279, 7.502, 7.012], "atoms": 112, "thickness_between_outer_atoms_A": 25.9, "plane_at_the_interface_before_relaxing": "1 O"}, "electrode": {"bulk_lattice_lengths_A": [3.795, 3.795, 3.795], "atoms": 50, "thickness_between_outer_atoms_A": 9.0, "plane_at_the_interface_before_relaxing": "10 Rh", "strain_in_the_plane": "+0.2% and −1.3%"}, "shortest_distance_across": "2.13 Å, from the electrode's Rh to the film's O"}, "definitions": "The permittivity is along the film's normal. For a film of thickness t, 1/C per area is t/(ε ε₀) plus this one interface's inverse capacitance, and a capacitor's other interface adds its own. t counts from where the film would begin if all its atoms had the density of its middle, and each Å by which that plane is moved into the film adds 11.29/ε m²/F. A negative value only means that the film acts thinner than t. The added oxide thickness is the same quantity in Å of SiO₂. The electrode's imperfect screening is included. A small part of that, the Fermi level's rise within its bands, was worked out from its levels outside the program. Here t counts from 1.34 Å above the electrode's highest atom. Our DFT code's own output counts t from the input's dielectric_boundary, midway between the two sides, and lacks that small part, so it prints another value.", "with_relaxed_ions": {"method": "r²SCAN+rVV10, on 4×3 k-points with 0.15 eV of Gaussian smearing. A charged sheet over the film draws in 3×10¹² electrons per cm², and the values come from a straight line through the potential's change in the film. The ions relax in its field, at 0 K, with the film free along its normal and in shear but clamped in its plane. Constant forces cancel those that the first relaxation left.", "program": "Our DFT code (PAW, 500 eV)", "known_error": "The permittivity was a median of 4% from measurements at room temperature, on 39 crystals, but four of the five measured above 30 came out 18 to 110% too high. The inverse capacitance failed its check, and in trials on about 40 stacks a thicker film, a tighter relaxation or an electrode's finer k-mesh moved it by up to 0.8 m²/F, but for one that then fell into another structure.", "warnings": ["Some of these results are doubtful; see the notes after them."], "errors_from_the_lines_bend_and_any_leak_alone": {"permittivity": 0.5, "inverse_capacitance_m2_per_F": 0.3}, "static_permittivity": 14.8, "inverse_interface_capacitance_m2_per_F": 0.4, "added_oxide_thickness_A": 0.2, "notes_on_the_results": {"warnings": ["The gate stack's results may be inaccurate because the permittivity varies by 3.3% near the middle of the film. Use a thicker film of one material."]}}, "with_frozen_ions": {"method": "r²SCAN+rVV10, on 4×3 k-points with 0.15 eV of Gaussian smearing. A charged sheet over the film draws in 3×10¹² electrons per cm², and the values come from a straight line through the potential's change in the film. The ions are frozen.", "program": "Our DFT code (PAW, 500 eV)", "known_error": "The permittivity was 5% too high on average, against 36 measured crystals. This inverse capacitance wasn't compared with measurements. A k-mesh twice as fine moved it by up to 0.3 m²/F on ten electrodes. VASP repeated it within 0.5 on five of the six stacks that had a value in both codes.", "errors_from_the_lines_bend_and_any_leak_alone": {"permittivity": 0.01, "inverse_capacitance_m2_per_F": 0.1}, "electronic_permittivity": 3.66, "inverse_interface_capacitance_m2_per_F": 0.5, "added_oxide_thickness_A": 0.2}, "bulk_crystal": {"method": "The dielectric response of the film's bulk crystal in r²SCAN+rVV10, along the film's normal, at 0 K and in a fixed cell", "program": "our DFT code", "known_error": "Against measurements, the electronic value was 5% too high on average (41 crystals). The static one was a median of 5% off (43), but up to 60% too high where a mode is soft, and over three times too high in rutile.", "pressure_at_this_lattice_GPa": 0.1, "static_permittivity": 14.5, "electronic_permittivity": 3.65}, "structure": {"about": "As relaxed above. The first 112 atoms are the film's.", "cell_in_the_plane_A": [[7.012, 0.0], [-2.962, 8.794]], "symbols": "O La O O La Si O O O O Si La O O La O O La O O La Si O O O O Si La O O La O O La O O La Si O O O O Si La O O La O O La O O La Si O O O O Si La O O La O O La O O La Si O O O O Si La O O La O O La O O La Si O O O O Si La O O La O O La O O La Si O O O O Si La O O La O Rh Rh Rh Rh Rh Rh Rh Rh Rh Rh Rh Rh Rh Rh Rh Rh Rh Rh Rh Rh Rh Rh Rh Rh Rh Rh Rh Rh Rh Rh Rh Rh Rh Rh Rh Rh Rh Rh Rh Rh Rh Rh Rh Rh Rh Rh Rh Rh Rh Rh", "positions_A": "-0.28 3.75 42.33; 0.91 5.48 41.29; -0.21 1.09 41.55; 0.99 7.80 41.54; -1.15 8.61 41.44; -0.40 2.66 41.17; -1.25 6.28 40.98; 3.25 5.41 40.71; 0.79 3.13 40.11; 5.26 2.66 40.18; 4.51 6.11 39.95; 5.12 0.18 39.88; 2.78 0.98 39.74; 4.28 7.71 39.58; 3.06 3.41 39.28; 4.81 5.23 38.62; 1.23 5.26 38.72; -0.50 3.42 37.95; 0.92 7.80 37.90; 6.33 1.02 37.84; 1.55 0.10 37.79; 1.07 6.23 37.45; 1.69 2.60 37.30; 4.17 3.15 37.05; -0.18 5.69 36.55; 2.32 6.22 36.37; 2.90 2.61 36.18; 2.40 8.71 35.98; -2.35 7.82 35.93; 3.06 1.02 35.83; 4.52 5.40 35.71; 2.69 3.56 34.91; -0.80 3.60 35.01; 1.01 5.40 34.25; 6.58 1.07 34.14; 1.17 7.81 34.08; -1.10 8.69 34.03; -0.61 2.65 33.73; -1.19 6.22 33.63; 3.34 5.64 33.40; 0.64 3.21 32.84; 5.17 2.61 32.63; 4.60 6.19 32.52; 5.09 0.13 32.21; 2.82 1.02 32.17; -2.59 7.77 32.12; 2.98 3.44 31.98; 4.82 5.23 31.25; 1.31 5.24 31.26; -0.53 3.45 30.53; 0.92 7.77 30.38; 6.33 1.02 30.34; 1.58 0.13 30.30; 1.10 6.19 29.98; 1.67 2.61 29.89; 4.16 3.21 29.66; -0.16 5.63 29.11; 2.32 6.22 28.88; 2.89 2.65 28.79; 2.41 8.70 28.47; -2.34 7.81 28.43; 3.08 1.07 28.38; 4.52 5.39 28.23; 2.68 3.59 27.51; -0.82 3.60 27.52; 1.01 5.40 26.78; 6.59 1.07 26.65; 1.17 7.82 26.60; -1.09 8.70 26.56; -0.61 2.65 26.25; -1.18 6.22 26.13; 3.35 5.62 25.92; 0.66 3.21 25.37; 5.19 2.62 25.14; 4.60 6.19 25.03; 5.10 0.15 24.74; 2.82 1.02 24.70; -2.59 7.77 24.64; 2.98 3.43 24.52; 4.79 5.25 23.74; 1.31 5.28 23.84; -0.52 3.44 23.04; 0.93 7.82 22.93; 6.34 1.02 22.85; 1.59 0.12 22.80; 1.10 6.23 22.57; 1.68 2.61 22.42; 4.16 3.15 22.23; -0.18 5.70 21.71; 2.31 6.25 21.46; 2.90 2.62 21.33; 2.43 8.74 20.98; -2.35 7.80 20.94; 3.05 1.06 20.86; 4.50 5.41 20.86; 2.72 3.63 20.09; -0.76 3.57 20.25; 0.96 5.40 19.47; -0.25 1.09 19.22; 1.19 7.83 19.09; -1.09 8.64 18.96; -0.56 2.68 18.90; -1.27 6.17 18.72; 3.21 5.65 18.46; 0.67 3.37 18.08; 5.07 2.51 18.05; 4.51 6.16 17.63; 5.18 0.16 17.31; 2.88 0.86 17.07; 4.37 7.71 17.13; 2.99 3.27 17.37; 4.73 5.06 16.45; -0.28 5.10 6.00; -0.77 6.56 8.15; 0.73 6.27 10.31; -0.26 5.11 12.50; -0.71 6.58 14.65; 2.23 5.98 6.00; 1.74 7.44 8.15; 3.25 7.15 10.34; 2.27 5.97 12.53; 1.75 7.41 14.67; 1.71 3.34 6.00; 1.23 4.81 8.15; 2.73 4.51 10.33; 1.72 3.34 12.49; 1.23 4.80 14.66; 1.20 0.70 6.00; 0.71 2.17 8.15; 2.21 1.86 10.33; 1.22 0.69 12.61; 0.71 2.17 14.69; -2.28 6.86 6.00; -2.76 8.32 8.15; -1.25 8.04 10.35; -2.25 6.86 12.52; -2.71 8.28 14.81; 4.22 4.22 6.00; 3.73 5.69 8.15; -1.76 5.40 10.32; 4.25 4.22 12.47; 3.72 5.65 14.68; 3.71 1.58 6.00; 3.22 3.05 8.15; 4.73 2.75 10.32; 3.72 1.55 12.49; 3.22 3.02 14.57; 0.23 7.74 6.00; 2.71 0.41 8.15; 4.22 0.10 10.34; 0.25 7.75 12.56; 2.74 0.45 14.98; -0.80 2.46 6.00; -1.28 3.93 8.15; 0.22 3.63 10.32; -0.77 2.49 12.53; -1.26 3.92 14.71; 2.74 8.62 6.00; 5.22 1.29 8.15; -0.29 0.99 10.34; 2.78 8.61 12.54; 5.24 1.31 14.62"}, "run_times": ["structure search with the learned potential PET-MAD and D3 (162 atoms): 469 s on 16 vCPUs (AMD EPYC).", "r²SCAN+rVV10 relaxation of the stack in our DFT code (162 atoms): 616 s on 32 vCPUs (Intel Xeon).", "r²SCAN+rVV10 gating of the stack with frozen ions in our DFT code (162 atoms): 749 s on 32 vCPUs (AMD EPYC).", "r²SCAN+rVV10 gating of the stack with relaxed ions in our DFT code (162 atoms): 4,776 s on 60 vCPUs (Intel Xeon).", "r²SCAN+rVV10 dielectric response of the bulk crystal in our DFT code (32 atoms): 319 s on 16 vCPUs (AMD EPYC)."]}